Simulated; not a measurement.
{"film": "Ti5Si3", "face": "Ti₅Si₃(0001)", "precursor": "TiCl4", "co_reactants": ["SiH4"], "about": "A calculated cycle of thermal atomic layer deposition (ALD), in growth on one face of the film itself, so it says nothing of nucleation on another material. Its values are calculated, and use a measurement only where they say so. The precursor and the process may never have been tried, and volatility wasn't calculated. * marks an adsorbed species, (g) a gas and (s) a solid. Formulas show which atoms are joined, and no multiple bonds.", "caveat": "In rev-vdW-DF2's tests of this slab with Cl, CO and an adatom, a finer k-mesh than the energies' moved an energy of adsorption by up to 0.005 eV (0.2%), and more held layers by 0.08 eV (3.8%), where the percentages are of those energies' mean size. The moments lie in the slab's held underside, and the calculated crystal has none. They vary by a few μB a cell with the method and the k-mesh, at little cost in energy. r²SCAN+rVV10 would make the clean slab a stronger magnet, and 10 meV an atom lower than without spin, but that state isn't used.", "series": ["Thermal ALD on Ti₅Si₃(0001) with SiH4, in which the metal's precursor changes", "Thermal ALD on Ti₅Si₃(0001) from TiCl4, in which the co-reactant changes", "Thermal ALD from TiCl4 and SiH4, in which the film or its face changes"], "conditions": "TiCl4 at 10 Pa for 2 s, then SiH4 at 100 Pa for 10 s, each followed by 5 s in vacuum.", "method": {"slab": "The slab was cut from the crystal at rev-vdW-DF2's lattice (a = 7.444, c = 5.105 Å), and is 7.7 Å thick, with its lowest 53% of atoms held and Si and Ti outermost. In rev-vdW-DF2 it had the lowest surface energy of 13 endings of 3 low-index faces that aren't polar, each in its smallest cell, at chemical potentials midway between those of the film's equilibria with its two neighbouring solids. It's a magnet in rev-vdW-DF2, with up to 0.3 μB on an atom, and the learned potentials that proposed its structures take no spin.", "dft": "Plane-wave PAW DFT in our DFT code. Each adsorbed fragment and each step was calculated alone on a slab about 11 to 14 Å wide. Learned potentials proposed poses and paths, and rev-vdW-DF2 gave the structures and the adsorbates' harmonic vibrations. r²SCAN+rVV10, optB88-vdW and RPBE are single points on those. optB88-vdW is close kin to rev-vdW-DF2, so their agreement shows little. RPBE has no dispersion, and can leave a molecule unbound on those structures, which acts as a false barrier to its landing, so its kinetics means little for bulky precursors. r²SCAN+rVV10 would make this slab a magnet, so for states with a moment it ran without spin, and rev-vdW-DF2's change with spin was added. ", "network": "The steps were listed by rule: the loss of each ligand, the scissions of small fragments, chosen transfers of H and of ligands, and the ways to volatile products. A step outside that list may be faster. A metal complex or silane that any of our cycles doses is taken only in the pose in which it lands, even where a step makes it on the face. Some have a form that is lower by 0.2 to about 2 eV, so such a step can be far too slow.", "rates": "Harmonic transition-state theory, on the adsorbates' own modes less a saddle's lowest, with those under 50 cm⁻¹ raised to that, and ideal gases with their full entropy. There's no tunnelling, and equivalent paths count once. Diffusion and a molecule's landing in its adsorbed state are assumed to have no barrier. An atom joins or leaves a solid, with no barrier, as a bare adatom. On a flat face a lone one usually lies well above the solid, so the last ligand may leave more easily at a real step or island. A metal atom can also do so with one of the face's O, as at a kink, and in a further run with one halogen. Either can give etching, which may or may not be real. Where DFT's layers of a compound film's own elements, or of Al or Zn, gather into islands, atoms also pass straight between those and the solids, which can speed etching as well as growth, though a step's values are a lone adatom's. Other atoms first have to leave theirs.", "simulation": "Our own mean-field rate equations, with 15 sites a nm² and nothing fitted to measurements, ran from the clean face for up to 100 cycles. Residues can go on building up for thousands, so even a growth that isn't marked as still changing may later fall, or stop. By-products never return, one with a metal, Si or B but no C or H leaves no faster than its vapour pressure in that functional allows (where it isn't also a reactant, and the calculated solids and 100 Pa of O2 can make it up; RPBE's is often many powers of ten above the others', and can give false etching), and the face keeps its structure. In a cycle, residues stay on top and block the face, and a solid that their chemical potentials favour is only noted. The precursor was also run by itself, on the steps that all its cycles on this face share, and once more with its metal's carbides, nitrides, oxides and phosphides free to grow and one atomic layer of the film within reach. Any carbon of its own can also become graphite, with no barrier, in a third such run, and in no other. In those three its own O, and its N except on a nitride, are crowded as its other fragments are. No other solid has a surface of its own, so the model can miss the growth of an oxide that ends a real window. The cycles ended sooner only where they repeated exactly, or were very slow to integrate. Any others are marked as still changing if their deposit varied by over 5% plus 0.005 atoms a nm² in the last 30, unless they swing. A swing's mean can depend on the time steps. The metal and each calculated compound of the film's two elements can grow, with no barrier to nucleation or to mixing, though a bare metal atom reaches a compound only through its pure solid, and one atomic layer of the earlier film can react in each cycle, or in the whole of a reactant's run by itself. Many windows rest on that depth. Si or B that nothing takes up stays adsorbed, so its dose limits itself by assumption. Bare foreign adatoms that are under 1e-20 a site name no solid, unless the face also holds islands of them, or bare carbon chains.", "crowding": "A fragment's binding weakens as in DFT's layers of it, or of one with the same two or more atoms other than H, and steeply beyond the densest, which a small cell can make too sharp for a large ligand. Any other, and NH3, is raised by the layer's spreading pressure times its van der Waals footprint, and if it's volatile by at most its binding. Any attraction in DFT's layers is left out, unless single atoms gather into islands. A gas with a calculated vapour pressure counts as volatile above 1e-4 Pa, a sharp switch that can itself start or stop the growth. Only this cycle's own layers lend their curves, so another cycle on this face may crowd the same fragment differently. A molecule that may lie on top of the layer takes almost no room, so one that evaporates slowly can pile up past a layer. A metal complex's saddle is raised as its reactants are, and any other by the mean of its two sides. There are no hydrogen bonds between unlike species, so NH3 and H2O are hindered too much. In 5678 of our rev-vdW-DF2 calculations of a fragment or a saddle in a layer of another, made after this rule was chosen, the mean rise was 0.52 eV, and 0.80 eV by this rule, whose mean error was 0.50 eV (77% of the rises' mean size). 40% of those layers were of O, CO, Cl or F, and 75% on pure metals. A full layer can jam, since a step's products need their whole size in it, which can give a false lack of growth. Growth can be very sensitive to those sizes: making one residue 7% smaller cut one cycle's a hundredfold, and giving fragments that differ only in H their own sizes, in place of one, moved some onsets by over 200 K, in several functionals alike. The model also assumes that H crowds only H, that bare metal atoms crowd only each other, that a co-reactant's own O, N, halogen, Si, B, Al or Zn species crowd only each other (but for O beside a halide or oxide precursor), and that all the rest crowd each other. In DFT's layers those groups do crowd each other. The assumption stands in for a real layer's defects and for reactions on top of it, so the groups' amounts can add up to more than a real face holds. One further run has a single group."}, "checks_against_measurements": ["This model missed our pass mark against published processes (70% of each outcome right, and temperatures within 50 K, better than guessing their median and 75% in order). So did an earlier version, whose cases guided its changes. It ran at its own doses, on flat faces, and is fitted to no case, but wasn't built blind to any. Growth counted, self-limited or not, at any temperature that the paper tried, unless one foreign solid stayed favoured. The figures are rev-vdW-DF2's. Its new cases are too few for a pass. Of 6 processes that grew the metal, it grew it in 3, but all of those are just old cases with one more dose. In 6 that grew an oxide or a nitride, it grew no metal, but nothing else either. For 7 precursors, its temperatures of decomposition were a mean 219 K from the published ones (42% of the absolute temperature; +162 K with its sign), or 120 K (23%; +40 K) if their carbon can become graphite, against 85 K for guessing their median. Many of the published ones are only upper bounds, and one is disputed. On the old cases, which are no test of the changes, it grew the metal in 19 of the 24 that did (RPBE in 4, and rev-vdW-DF2 in 2 if every adsorbate crowds every other), and wrongly in 3 of the 11 that didn't. It was off by 78 K (16%; +58 K) in 18 lowest reported temperatures of growth, against 47 K for guessing, and by 267 K (50%; +255 K) in 8 of decomposition, or 126 K (24%; +37 K) with graphite, against 86 K. Temperatures outside 50 to 650 °C count as those ends, and without graphite 9 of the 15 precursors didn't decompose below 650 °C. Most of the processes that grew the metal burn the ligands of Ru, Rh or Ir, and none confirms the model's growth from a chloride, or of a silicide or an aluminide.", "The model also missed our pass mark on published processes for Co, Cu, Ni, Pt, W and four nitrides, with no silicide or aluminide among them. They were listed beforehand, but the model was then changed after runs on closely related cycles, and a few weren't calculated. In rev-vdW-DF2 it grew the metal in 13 of 15 that did (7 if every adsorbate crowds every other, and 4 in RPBE), though two of those were only a Cu precursor's own decomposition. The count stayed at 13 until more of nitrogen's steps were added, which made it 14, but that came after these results had been seen, so the gain is no test. It grew the metal in just 2 of 12 more that had been set aside as poorer tests. It grew a conducting nitride in 2 of 10 that did, and only from 450 °C. Of 28 that gave an oxide, another nitride or nothing, it wrongly grew the conductor in 11 (4 with that crowding), and nothing in 14. With O₂ or O₃ as the only co-reactant, all 12 processes of Co, Cu, Ni and W really gave oxides, but it gave the metal in 7. It was off by a mean 122 K (23% of the absolute temperature; +89 K with its sign) in 11 lowest reported temperatures of growth, most of all on the nitrides, against 79 K for guessing their median. In 11 temperatures of decomposition, many only bounds and none on Cu or Ni, it was off by 264 K (51%; +264 K), or 135 K (26%; +84 K) with graphite, against 66 K. Those figures count as 650 °C the 2 that didn't grow below that, and the 7 that didn't decompose (1 with graphite).", "Against the tabulated enthalpies of 26 whole reactions of 12 precursors (halides, carbonyls and RuO₄), for each molecule of precursor, the mean absolute error was 1.57 eV (47% of the mean size) in rev-vdW-DF2, 1.59 (47%) in r²SCAN+rVV10, 1.94 (57%) in optB88-vdW and 1.76 (52%) in RPBE. Every one was too far uphill in every method, so the methods' spread doesn't show this error. VASP repeated three of them in all but RPBE, and was a further 0.05 to 0.36 eV uphill (2% to 13% of the error). In rev-vdW-DF2, 93 differences between them of over 0.3 eV (5.1 on average) were 15% off, and 95% had the right sign. So rev-vdW-DF2 missed our pass mark (0.5 eV and 15%). For 3 that burn two precursors' ligands, the mean absolute error was 5.53 eV (8.9% of the mean size) in rev-vdW-DF2, 4.46 (7.1%) in r²SCAN+rVV10, 5.67 (9.1%) in optB88-vdW and 4.88 (7.8%) in RPBE. So rev-vdW-DF2 missed our pass mark (the same).", "Against 15 barriers of small molecules on Ru, Rh, Ir and NiAl, derived from measurements (three are those of functionals that match molecular beams, one of them RPBE), the mean absolute error was 0.41 eV (46% of the mean size) in rev-vdW-DF2, 0.50 (55%) in r²SCAN+rVV10, 0.35 (39%) in optB88-vdW and 0.16 (18%) in RPBE. On average rev-vdW-DF2 put the 7 from the gas 0.56 eV (77%) too low, the 5 splittings on the surface 0.29 eV (31%) too low and the 3 recombinations 0.28 eV (22%) too high. In rev-vdW-DF2, 29 differences between them of over 0.2 eV (0.87 on average) were 58% off, and 86% had the right sign. So rev-vdW-DF2 missed our pass mark (0.2 eV and 25%, with differences under 50% off and 85% right in sign). RPBE met it. Trends between faces are barely tested. No measured case had a halogen, a precursor or a large ligand, or was on Mo or a silicide.", "Against 9 binding energies of H, O and small molecules on Ru, Rh and Ir, derived from measurements, the mean absolute error was 0.33 eV (29% of the mean size) in rev-vdW-DF2, 0.49 (43%) in r²SCAN+rVV10, 0.33 (29%) in optB88-vdW and 0.29 (25%) in RPBE. In rev-vdW-DF2, all of them were too strong. RPBE's error is mostly that of NH₃ and two alkanes, which it binds too weakly or not at all. In rev-vdW-DF2, 7 differences between them of over 0.2 eV (0.61 on average) were 25% off, and 100% had the right sign. So rev-vdW-DF2 missed our pass mark (0.2 eV and 25%, with differences under 50% off and 85% right in sign). Trends between faces are barely tested. No measured case had a halogen, a precursor or a large ligand, or was on Mo or a compound."], "this_network": {"fragments": 25, "steps": {"with a saddle": 25, "with no saddle on their lowest proposed path": 3, "with an estimated top": 5, "dropped, since a fragment of theirs falls apart by itself": 1}, "layers": 7}, "how_steps_are_given": "All are for the bare face, and count from reactants that lie apart, so crowding changes them. A rate is the constant times each reactant's coverage, and a landing's is for one site at its dose's pressure. The bonds and the prefactor are rev-vdW-DF2's, and the prefactor goes with the electronic barrier at 300 °C. The lists of fastest steps rank only scissions, chosen transfers and desorption, and not additions or most other reverse steps, which may be faster.", "cycle": {"simulation": "rev-vdW-DF2's at 325 °C", "outcome": "self-limited growth, off the film's composition", "its last cycle's balance for each Ti atom, to two figures, without traces but with side reactions, which an endless supply of gas can make huge": "1.1 TiCl4(g) + 5.1 SiH4(g) → TiSi2(s) + 0.048 TiCl3(g) + 0.12 SiH2Cl2(g) + 0.79 SiCl2(g) + 2.2 SiH3Cl(g) + 6.8 H2(g)", "doubt": "For its gases to leave at 325 °C, the model's crowding has to weaken their binding: SiCl2's by at least 1.3 eV. On a real face they may stay, or react in another way.", "route": "One closed route along that cycle's net flows, for one unit of TiSi2. Others run beside it, so its net reaction needn't be the balance.", "net": {"reaction": "TiCl4(g) + 11/2 SiH4(g) → TiSi2(s) + 1/2 SiCl2(g) + 3 SiH3Cl(g) + 13/2 H2(g)", "electronic energy, and free energy at 200, 300 and 400 °C with each gas at 1 bar, in eV": {"rev-vdW-DF2": [0.35, -1.67, -2.05, -2.45], "r²SCAN+rVV10": [0.68, -1.34, -1.72, -2.12], "optB88-vdW": [0.89, -1.14, -1.52, -1.92], "RPBE": [1.01, -1.01, -1.39, -1.79]}, "agreement": "The functionals agree on the sign at 300 °C, where they differ by up to 0.66 eV, or 40% of its mean size.", "by_other_methods": {"about": "Enthalpy at 298 K, partly from measurement. The gases and the solid's free atoms are in each method, in Gaussians, with rev-vdW-DF2's vibrations. It has no spin–orbit coupling, whose lowering of a heavy atom would put deposition further downhill. No rate or simulation uses it. Against the tabulated enthalpies of 12 reductions of gaseous halides and oxides by H₂, the mean absolute error was 0.46 eV (20% of the mean size) in ωB97M-V, 0.55 (23%) in ωB97M(2) and 0.35 (15%) in CCSD(T). So ωB97M-V missed our pass mark (0.5 eV and 15%). On the 26 reactions by which the slabs' methods were checked, the mean absolute error was 0.72 eV (21% of the mean size) in ωB97M-V, 0.85 (25%) in ωB97M(2) and 0.32 (9.4%) in CCSD(T). On the 3 that burn ligands, the mean absolute error was 1.68 eV (2.7% of the mean size) in ωB97M-V, 1.68 (2.7%) in ωB97M(2) and 0.32 (2.1%) in CCSD(T) (on the 1 that gave a value). No scored case had Rh or Ir.", "enthalpy_at_25_°C_eV": {"CCSD(T)": -0.32, "ωB97M-V": -0.7, "ωB97M(2)": -0.2}}}, "doses": [{"dose": "TiCl4", "sum": "TiCl4(g) + 1/2 Si* → TiCl3* + 1/2 SiCl2(g)", "steps": [{"step": "TiCl4(g) → TiCl4*", "rev-vdW-DF2": [-2.75, 0.0, 3.8, 3.7, 3.7], "r²SCAN+rVV10": [-2.92, 0.0, 3.8, 3.7, 3.7], "optB88-vdW": [-2.77, 0.0, 3.8, 3.7, 3.7], "RPBE": [-1.37, 0.0, 3.8, 3.7, 3.7]}, {"step": "TiCl4* → TiCl3* + Cl*, with no saddle by assumption", "note": "Many starts of TiCl4* fell apart as they relaxed on the learned potential PET-MAD, so the simulation lets it split and rejoin with no saddle, beside any path that has one. DFT didn't test that.", "reaction_energy_eV": {"rev-vdW-DF2": -2.29, "r²SCAN+rVV10": -2.37, "optB88-vdW": -2.17, "RPBE": -1.97}}, {"step": "Cl* + Si* → SiCl*", "times": "1/2", "rev-vdW-DF2": [1.47, 1.53, -2.9, -0.1, 1.9], "r²SCAN+rVV10": [1.6, 1.68, -4.5, -1.4, 0.8], "optB88-vdW": [1.46, 1.49, -2.5, 0.3, 2.2], "RPBE": [1.27, 1.33, -0.8, 1.6, 3.4], "bonds_at_the_saddle": "Si–Cl 2.59 Å", "log10_prefactor": 13.3}, {"step": "SiCl* + Cl* → SiCl2*", "times": "1/2", "rev-vdW-DF2": [0.86, 1.5, -3.2, -0.4, 1.5], "r²SCAN+rVV10": [0.87, 1.5, -3.3, -0.5, 1.5], "optB88-vdW": [0.82, 1.42, -2.3, 0.3, 2.1], "RPBE": [0.66, 1.11, 0.9, 3.0, 4.5], "bonds_at_the_saddle": "Si–Cl 3.13 Å", "log10_prefactor": 12.7}, {"step": "SiCl2* → SiCl2(g)", "times": "1/2", "rev-vdW-DF2": [3.59, 3.59, -19.8, -13.3, -8.8], "r²SCAN+rVV10": [3.9, 3.9, -23.1, -16.0, -11.1], "optB88-vdW": [3.53, 3.53, -19.1, -12.8, -8.3], "RPBE": [2.58, 2.58, -9.0, -4.4, -1.2], "log10_prefactor": 18.3}]}, {"dose": "SiH4", "sum": "TiCl3* + 11/2 SiH4(g) → TiSi2(s) + 3 SiH3Cl(g) + 13/2 H2(g) + 1/2 Si*", "steps": [{"step": "TiCl3* → TiCl2* + Cl*", "rev-vdW-DF2": [-0.57, 0.37, 8.7, 9.4, 9.8], "r²SCAN+rVV10": [-0.56, 0.42, 8.2, 8.9, 9.5], "optB88-vdW": [-0.53, 0.37, 8.7, 9.4, 9.8], "RPBE": [-0.45, 0.43, 8.0, 8.8, 9.4], "bonds_at_the_saddle": "Ti–Cl 2.91 Å", "log10_prefactor": 12.6}, {"step": "TiCl2* → TiCl* + Cl*", "rev-vdW-DF2": [-0.51, 0.35, 9.0, 9.6, 10.1], "r²SCAN+rVV10": [-0.51, 0.39, 8.6, 9.3, 9.8], "optB88-vdW": [-0.47, 0.33, 9.1, 9.7, 10.2], "RPBE": [-0.37, 0.38, 8.7, 9.4, 9.8], "bonds_at_the_saddle": "Ti–Cl 2.83 Å", "log10_prefactor": 12.7}, {"step": "SiH4(g) → SiH4*", "times": "11/2", "rev-vdW-DF2": [-2.4, 0.0, 5.2, 5.1, 5.1], "r²SCAN+rVV10": [-2.57, 0.0, 5.2, 5.1, 5.1], "optB88-vdW": [-2.27, 0.0, 5.2, 5.1, 5.1], "RPBE": [-1.66, 0.0, 5.2, 5.1, 5.1]}, {"step": "TiCl* → Ti* + Cl*", "rev-vdW-DF2": [-0.4, 0.46, 7.8, 8.6, 9.2], "r²SCAN+rVV10": [-0.39, 0.51, 7.3, 8.2, 8.9], "optB88-vdW": [-0.36, 0.46, 7.8, 8.6, 9.2], "RPBE": [-0.2, 0.54, 7.0, 8.0, 8.7], "bonds_at_the_saddle": "Ti–Cl 2.94 Å", "log10_prefactor": 12.7}, {"step": "SiH4* → SiH3* + H*, with no saddle by assumption", "times": "11/2", "note": "Many starts of SiH4* fell apart as they relaxed on the learned potential PET-MAD, so the simulation lets it split and rejoin with no saddle, beside any path that has one. DFT didn't test that.", "reaction_energy_eV": {"rev-vdW-DF2": -1.04, "r²SCAN+rVV10": -1.08, "optB88-vdW": -1.04, "RPBE": -0.99}}, {"step": "SiH3* → SiH2* + H*", "times": "5/2", "rev-vdW-DF2": [-0.64, 0.56, 7.4, 8.4, 9.1], "r²SCAN+rVV10": [-0.66, 0.68, 6.1, 7.3, 8.2], "optB88-vdW": [-0.6, 0.59, 7.2, 8.2, 8.9], "RPBE": [-0.5, 0.75, 5.5, 6.8, 7.7], "bonds_at_the_saddle": "Si–H 2.02 Å", "log10_prefactor": 13.4}, {"step": "SiH2* → SiH* + H*", "times": "5/2", "rev-vdW-DF2": [-0.86, 0.38, 9.8, 10.5, 10.9], "r²SCAN+rVV10": [-0.9, 0.35, 10.1, 10.7, 11.1], "optB88-vdW": [-0.84, 0.41, 9.5, 10.2, 10.7], "RPBE": [-0.8, 0.33, 10.3, 10.9, 11.3], "bonds_at_the_saddle": "Si–H 2.12 Å", "log10_prefactor": 13.8}, {"step": "SiH3* + Cl* → SiH3Cl*", "times": "3", "note": "Its lowest proposed path only rose, with no saddle, so the barrier is a lower bound for that path.", "rev-vdW-DF2": [1.53, 1.56, -3.3, -0.4, 1.6], "r²SCAN+rVV10": [1.57, 1.64, -4.2, -1.1, 1.0], "optB88-vdW": [1.52, 1.53, -3.0, -0.2, 1.8], "RPBE": [1.34, 1.37, -1.3, 1.3, 3.0], "log10_prefactor": 13.3}, {"step": "SiH3Cl* → SiH3Cl(g)", "times": "3", "rev-vdW-DF2": [2.65, 2.65, -10.9, -6.1, -2.8], "r²SCAN+rVV10": [2.79, 2.79, -12.5, -7.4, -3.8], "optB88-vdW": [2.54, 2.54, -9.8, -5.2, -2.0], "RPBE": [1.71, 1.71, -0.9, 2.2, 4.3], "log10_prefactor": 17.2}, {"step": "SiH* → Si* + H*", "times": "5/2", "rev-vdW-DF2": [-0.9, 0.25, 10.6, 11.0, 11.3], "r²SCAN+rVV10": [-0.99, 0.23, 10.7, 11.1, 11.4], "optB88-vdW": [-0.88, 0.27, 10.3, 10.7, 11.1], "RPBE": [-0.83, 0.26, 10.5, 10.9, 11.2], "bonds_at_the_saddle": "Si–H 2.11 Å", "log10_prefactor": 13.2}, {"step": "2 H* → H2*", "times": "13/2", "rev-vdW-DF2": [2.3, 2.41, -12.1, -7.6, -4.4], "r²SCAN+rVV10": [2.49, 2.59, -14.1, -9.2, -5.8], "optB88-vdW": [2.28, 2.4, -12.1, -7.5, -4.4], "RPBE": [2.16, 2.29, -10.9, -6.5, -3.5], "bonds_at_the_saddle": "H–H 0.84 Å", "log10_prefactor": 13.6}, {"step": "H2* → H2(g)", "times": "13/2", "rev-vdW-DF2": [0.38, 0.38, 10.9, 11.4, 11.8], "r²SCAN+rVV10": [0.42, 0.42, 10.5, 11.1, 11.5], "optB88-vdW": [0.36, 0.36, 11.2, 11.7, 12.0], "RPBE": [0.17, 0.17, 13.0, 13.1, 13.1], "log10_prefactor": 14.8}, {"step": "Ti* → Ti(s)", "reaction_energy_eV": {"rev-vdW-DF2": 0.0, "r²SCAN+rVV10": -0.03, "optB88-vdW": -0.03, "RPBE": 0.03}}, {"step": "1/2 Ti(s) + Si* → 1/2 TiSi2(s)", "times": "2", "reaction_energy_eV": {"rev-vdW-DF2": -0.57, "r²SCAN+rVV10": -0.64, "optB88-vdW": -0.48, "RPBE": -0.68}}]}]}, "competing_reactions": {"fastest_steps_of_each_reactant_and_ligand": {"TiCl4*": [{"step": "TiCl4* → TiCl3* + Cl*", "rev-vdW-DF2": [-2.29, 0.05, 12.1, 12.1, 12.2], "r²SCAN+rVV10": [-2.37, 0.09, 11.6, 11.8, 11.9], "optB88-vdW": [-2.17, 0.1, 11.5, 11.6, 11.8], "RPBE": [-1.97, 0.12, 11.3, 11.6, 11.7], "bonds_at_the_saddle": "Ti–Cl 2.54 Å", "log10_prefactor": 12.6}, {"step": "TiCl4* + Si* → TiCl3* + SiCl*", "note": "Its top isn't a converged saddle, but is held where a learned potential's was.", "rev-vdW-DF2": [-0.82, 0.6, 6.6, 7.7, 8.5], "r²SCAN+rVV10": [-0.77, 0.75, 5.0, 6.4, 7.3], "optB88-vdW": [-0.72, 0.67, 5.8, 7.1, 8.0], "RPBE": [-0.7, 0.71, 5.5, 6.8, 7.7], "log10_prefactor": 13.0}, {"step": "TiCl4* + SiH3* → TiCl3* + SiH3Cl*", "rev-vdW-DF2": [-0.76, 0.63, 6.0, 7.2, 8.0], "r²SCAN+rVV10": [-0.8, 0.68, 5.5, 6.8, 7.7], "optB88-vdW": [-0.66, 0.65, 5.8, 7.0, 7.9], "RPBE": [-0.63, 0.81, 4.1, 5.6, 6.7], "bonds_at_the_saddle": "Ti–Cl 3.75 Å, Cl–Si 2.47 Å", "log10_prefactor": 12.8}, {"step": "TiCl4* → TiCl4(g)", "rev-vdW-DF2": [2.75, 2.75, -11.5, -6.6, -3.2], "r²SCAN+rVV10": [2.92, 2.92, -13.4, -8.1, -4.5], "optB88-vdW": [2.77, 2.77, -11.8, -6.8, -3.4], "RPBE": [1.37, 1.37, 3.1, 5.5, 7.1], "log10_prefactor": 17.6}], "SiH4*": [{"step": "SiH4* → SiH3* + H*, with no saddle by assumption", "values": "as above"}, {"step": "SiH4* → SiH3* + H*", "rev-vdW-DF2": [-1.04, 0.42, 9.0, 9.7, 10.3], "r²SCAN+rVV10": [-1.08, 0.48, 8.3, 9.2, 9.8], "optB88-vdW": [-1.04, 0.43, 8.9, 9.6, 10.2], "RPBE": [-0.99, 0.48, 8.4, 9.2, 9.8], "bonds_at_the_saddle": "Si–H 2.81 Å", "log10_prefactor": 13.4}, {"step": "SiH4* → SiH4(g)", "rev-vdW-DF2": [2.4, 2.4, -8.9, -4.5, -1.4], "r²SCAN+rVV10": [2.57, 2.57, -10.7, -6.0, -2.7], "optB88-vdW": [2.27, 2.27, -7.5, -3.3, -0.4], "RPBE": [1.66, 1.66, -0.9, 2.1, 4.2], "log10_prefactor": 16.6}]}, "the_precursor_alone": {"about": "One dose and purge of the precursor on the clean face at 400 °C, in rev-vdW-DF2's simulation.", "gases_given_off_less_taken_up_per_nm2": {"TiCl3(g)": 21, "TiCl4(g)": -18}, "left_on_each_nm2": {"TiCl3*": 2.9, "SiCl2*": 1.3, "Si*": 0.49, "Cl*": 0.051}, "doubt": "For its gases to leave at 400 °C, the model's crowding has to weaken their binding: TiCl3's by at least 1.8 eV. On a real face they may stay, or react in another way.", "one_of_its_routes": "1/21 Ti5Si3(s) + TiCl4(g) → 26/21 TiCl3(g) + 1/7 SiCl2*", "steps": [{"step": "TiCl4(g) → TiCl4*", "values": "as above"}, {"step": "TiCl4* → TiCl3* + Cl*, with no saddle by assumption", "values": "as above"}, {"step": "TiCl3* → TiCl3(g)", "times": "26/21", "rev-vdW-DF2": [4.34, 4.34, -27.5, -19.6, -14.1], "r²SCAN+rVV10": [4.35, 4.35, -27.6, -19.7, -14.2], "optB88-vdW": [4.25, 4.25, -26.5, -18.8, -13.4], "RPBE": [2.93, 2.93, -12.5, -7.3, -3.6], "log10_prefactor": 18.5}, {"step": "TiCl2* + Cl* → TiCl3*", "times": "5/21", "rev-vdW-DF2": [0.57, 0.94, 3.1, 4.8, 6.0], "r²SCAN+rVV10": [0.56, 0.98, 2.7, 4.5, 5.8], "optB88-vdW": [0.53, 0.9, 3.5, 5.2, 6.4], "RPBE": [0.45, 0.88, 3.7, 5.4, 6.5], "bonds_at_the_saddle": "Ti–Cl 2.91 Å", "log10_prefactor": 13.1}, {"step": "SiCl* + Cl* → SiCl2*", "times": "1/7", "values": "as above"}, {"step": "1/2 TiSi2(s) → 1/2 Ti(s) + Si*", "times": "10/21", "reaction_energy_eV": {"rev-vdW-DF2": 0.57, "r²SCAN+rVV10": 0.64, "optB88-vdW": 0.48, "RPBE": 0.68}}, {"step": "Ti(s) → Ti*", "times": "5/21", "reaction_energy_eV": {"rev-vdW-DF2": 0.0, "r²SCAN+rVV10": 0.03, "optB88-vdW": 0.03, "RPBE": -0.03}}, {"step": "Ti* + Cl* → TiCl*", "times": "5/21", "rev-vdW-DF2": [0.4, 0.86, 4.0, 5.6, 6.7], "r²SCAN+rVV10": [0.39, 0.9, 3.6, 5.3, 6.5], "optB88-vdW": [0.36, 0.82, 4.5, 6.0, 7.1], "RPBE": [0.2, 0.74, 5.3, 6.7, 7.6], "bonds_at_the_saddle": "Ti–Cl 2.94 Å", "log10_prefactor": 13.2}, {"step": "TiCl* + Cl* → TiCl2*", "times": "5/21", "rev-vdW-DF2": [0.51, 0.85, 4.0, 5.6, 6.7], "r²SCAN+rVV10": [0.51, 0.89, 3.6, 5.3, 6.4], "optB88-vdW": [0.47, 0.8, 4.6, 6.1, 7.1], "RPBE": [0.37, 0.74, 5.2, 6.6, 7.5], "bonds_at_the_saddle": "Ti–Cl 2.83 Å", "log10_prefactor": 13.1}, {"step": "Cl* + Si* → SiCl*", "times": "1/7", "values": "as above"}, {"step": "1/7 Ti5Si3(s) + Si* → 5/7 TiSi2(s)", "times": "1/3", "reaction_energy_eV": {"rev-vdW-DF2": -0.04, "r²SCAN+rVV10": -0.05, "optB88-vdW": 0.05, "RPBE": -0.16}}]}, "by_thermodynamics": {"about": "Each reactant's most favourable overall reaction by itself or with the film, whatever its rate, among the calculated solids and this network's gases, by rev-vdW-DF2's free energy at 300 °C.", "TiCl4": {"reaction": "4/5 Ti5Si3(s) + TiCl4(g) → 3/5 Ti5Si4(s) + 2 TiCl2(s)", "electronic energy, and free energy at 200, 300 and 400 °C with each gas at 1 bar, in eV": {"rev-vdW-DF2": [-1.48, -0.27, -0.03, 0.2], "r²SCAN+rVV10": [-1.61, -0.4, -0.16, 0.07], "optB88-vdW": [-1.72, -0.5, -0.27, -0.03], "RPBE": [0.61, 1.83, 2.06, 2.3]}, "agreement": "The functionals disagree on the sign at 300 °C, where they differ by up to 2.33 eV, or 370% of its mean size."}, "SiH4": {"reaction": "13/5 Ti5Si3(s) + SiH4(g) → 11/5 Ti5Si4(s) + 2 TiH2(s)", "electronic energy, and free energy at 200, 300 and 400 °C with each gas at 1 bar, in eV": {"rev-vdW-DF2": [-3.05, -1.99, -1.78, -1.58], "r²SCAN+rVV10": [-3.14, -2.07, -1.87, -1.66], "optB88-vdW": [-3.02, -1.95, -1.75, -1.54], "RPBE": [-1.92, -0.85, -0.65, -0.44]}, "agreement": "The functionals agree on the sign at 300 °C, where they differ by up to 1.22 eV, or 81% of its mean size."}}, "decomposition_in_the_gas": {"method": "Single points in Gaussian bases in our DFT code, on PBE0-D3(BJ) structures, for the single steps that a search with the learned potential OrbMol-v2 found likeliest. Saddles have transition-state theory's rates, and bonds that break without one a ceiling, from rejoining at every collision. The rates are for 10 Pa of the vapour in 100 Pa of N2, and are forward ones alone, so less is lost where the products rejoin. Surfaces, chains and routes of several steps aren't counted, and can be far faster. Against 5 measured rates of silanes' and aluminium alkyls' eliminations at high pressure, the rates were off by a mean factor of 18.1 in ωB97M-V, 19.8 in PBE0-D3(BJ) and 86.0 in r²SCAN-D4. As free-energy barriers, in ωB97M-V, 8 differences between them of over 0.2 eV (0.68 on average) were 29% off, and 100% had the right sign. So ωB97M-V missed our pass mark (tenfold, with differences under 50% off and 85% right in sign). No transition metal's rate was checked, nor the slowing at low pressure. These rates aren't in the simulation.", "TiCl4": {"fastest_at_400_°C": "TiCl4 → TiCl3 + Cl", "log10 of a ceiling on the calculated channels' forward rate per second at 200, 300 and 400 °C": {"ωB97M-V": [-22.1, -15.8, -11.4], "PBE0-D3(BJ)": [-23.9, -17.2, -12.6], "r²SCAN-D4": [-27.6, -20.2, -15.1], "ωB97M(2)": [-24.8, -17.9, -13.2], "CCSD(T)": [-24.4, -17.6, -13.0]}}, "SiH4": {"fastest_at_400_°C": "SiH4 → SiH2 + H2", "doubts": ["This molecule is one of the check's. At 837 °C and high pressure, ωB97M-V's rate for single molecules is 7.4 times too slow."], "log10 of the calculated channels' forward rate per second at 200, 300 and 400 °C": {"ωB97M-V": [-13.9, -9.4, -6.3], "PBE0-D3(BJ)": [-14.8, -10.2, -6.9], "r²SCAN-D4": [-15.2, -10.5, -7.2], "ωB97M(2)": [-14.9, -10.2, -7.0], "CCSD(T)": [-14.4, -9.8, -6.7]}}}}, "simulated_growth": {"about": "Simulated every 25 °C. Growth is the metal's atoms a nm² in the last cycle, and counts from 0.15. That deposit may then still be changing, by tenfold or more. What one reactant deposits otherwise is named at about that share, and etching is a net loss of the metal. Such rates assume an endless supply of gas. Self-limited growth needn't be saturated, since the cycle may clear the residues that stop a reactant by itself. A window is where growth is self-limited, the metal's share of the deposit is within 9 at.% of the film's, the precursor doesn't go on depositing with its residues, and no foreign solid is named. One is named only if it's favoured at the end of every dose (in unlimited growth, of the precursor's), among the elements and the incomplete set of compounds, nearly all binary, that were calculated. The face also has to hold over one atom a nm² of each of its foreign elements, even if only in whole ligands, so a solid may be favoured within a window too. Of several, the one that gains most for each of its atoms is named, though another may be more stable. Wherever growth passed those tests as self-limited, up to five cycles were also run with the precursor's dose 100 times as long, and likewise with that of any co-reactant with Al or Zn. The precursor's part of a deposit is its metal, and that co-reactant's is all the rest. Unless that part was then under 4.5 atoms a nm², or under 7.5 times the usual growth, whole runs followed with the dose 10 and 100 times as long, and one that swings gives its mean. A rise from one length to the next is steep if each usual dose's length adds over 0.15 atoms a nm², and over a quarter of the usual growth. Growth doesn't count as self-limited where that part passes 45 atoms a nm² (80 for the precursor on a metal, with a co-reactant of Si or B, or with one of Al or Zn where the precursor alone deposits under 0.15) with or after a steep rise, even if it then levels off. Where the hundredfold dose gave under 45, but over 13.5 and over 22.5 times the usual growth, a dose 1,000 times as long was run too, which counts only if its own rise is steep. All those runs start from the clean face, which a longer dose can poison sooner, so a rise can be missed. The amounts are given up to 400 °C, and not for the further runs. All four functionals put every checked deposition from a halide, a carbonyl or RuO4 too far uphill, by about half of its enthalpy's mean size, so a lack of growth, or etching, may be false even where they agree.", "doubt": "TiCl3 leaves as fast as its vapour pressure in the model allows at 225 °C in optB88-vdW. That rate is an upper bound, and the pressure can be several powers of ten off, so any etching, onset or end of growth there is unsure. Up to 400 °C the film is etched as TiCl3 in only some functionals (325 to 400 °C in RPBE), so that may be their error.", "rev-vdW-DF2": {"outcomes": {"50 °C": "no growth of Ti5Si3, with solid TiCl3 favoured", "75 to 100 °C": "no growth of Ti5Si3", "125 °C": "no growth of Ti5Si3, with solid TiH2 favoured", "150 to 200 °C": "no growth of Ti5Si3", "225 to 500 °C": "self-limited growth, off the film's composition", "525 °C": "etching", "550 to 650 °C": "etching; a dose converts or removes nearly all of the main solid within reach, so the amounts may depend on that assumed depth"}, "°C": [100, 150, 250, 300, 350, 400], "Ti in a cycle": [0, 0, 2.9, 2.9, 2.9, 2.9], "Si in a cycle": [0, 0.0051, 0.15, 5.3, 5.9, 5.7, 5.8], "Ti from the precursor alone": [0, 0, 0, -0.013, -0.02, "etches all within reach", "etches all within reach"], "at_200_°C_where_the_cycles_give_no_growth": {"left_on_each_nm2": {"SiH4*": 5.0, "H*": 4.9, "TiCl3*": 2.8, "Si*": 0.73}, "most_limiting_step": "SiH3* + Cl* → SiH3Cl*, in the dose and purge of SiH4. Its barrier on the bare face is 1.56 eV. Made ten times faster both ways, it raises the growth a few cycles later from 0.079 to 0.17, the most of 12 tried that pile up no residue."}}, "r²SCAN+rVV10": {"outcomes": {"50 to 75 °C": "no growth of Ti5Si3", "100 °C": "no growth of Ti5Si3, with solid TiCl3 favoured", "125 °C": "no growth of Ti5Si3", "150 to 175 °C": "no growth of Ti5Si3, with solid TiH2 favoured", "200 to 250 °C": "no growth of Ti5Si3", "275 to 475 °C": "self-limited growth, off the film's composition", "500 °C": "etching", "525 to 625 °C": "etching; a dose converts or removes nearly all of the main solid within reach, so the amounts may depend on that assumed depth", "650 °C": "the equations couldn't be integrated"}, "°C": [100, 150, 250, 300, 350, 400], "Ti in a cycle": [0, 0, 0, 0.061, 2.9, 2.9, 2.7], "Si in a cycle": [0, 0, 0.0097, 0.061, 5.1, 5.8, 5.4], "Ti from the precursor alone": [0, 0, 0, -0.02, -0.042, "etches all within reach", "etches all within reach"], "at_250_°C_where_the_cycles_give_no_growth": {"left_on_each_nm2": {"SiH4*": 5.1, "H*": 4.7, "TiCl3*": 2.9, "Si*": 0.33}, "most_limiting_step": "SiH3* + Cl* → SiH3Cl*, in the dose and purge of SiH4. Its barrier on the bare face is 1.64 eV. Made ten times faster both ways, it raises the growth a few cycles later from 0.061 to 0.59, the most of 12 tried that pile up no residue."}}, "optB88-vdW": {"outcomes": {"50 to 100 °C": "no growth of Ti5Si3, with solid TiCl3 favoured", "125 °C": "no growth of Ti5Si3, with solid TiH2 favoured", "150 to 200 °C": "no growth of Ti5Si3", "225 to 250 °C": "self-limited growth, off the film's composition; a dose converts or removes nearly all of the main solid within reach, so the amounts may depend on that assumed depth", "275 to 475 °C": "self-limited growth, off the film's composition", "500 to 650 °C": "etching; a dose converts or removes nearly all of the main solid within reach, so the amounts may depend on that assumed depth"}, "°C": [100, 150, 250, 300, 350, 400], "Ti in a cycle": [0, 0, 0.063, 2.4, 2.9, 2.8, 2.5], "Si in a cycle": [0, 0, 0.065, 2.4, 5.7, 5.5, 5.0], "Ti from the precursor alone": [0, 0, 0, -0.046, -0.039, "etches all within reach", "etches all within reach"], "still_changing_in_the_last_cycle": "175 °C", "at_200_°C_where_the_cycles_give_no_growth": {"left_on_each_nm2": {"H*": 4.3, "SiH4*": 4.1, "TiCl3*": 2.9, "Si*": 2.6}, "most_limiting_step": "SiH3* + Cl* → SiH3Cl*, in the dose and purge of SiH4. Its barrier on the bare face is 1.53 eV. Made ten times faster both ways, it raises the growth a few cycles later from 0.064 to 0.16, the most of 11 tried that pile up no residue."}}, "RPBE": {"outcomes": {"50 to 175 °C": "no growth of Ti5Si3", "225 to 300 °C": "self-limited growth, off the film's composition", "325 to 350 °C": "etching", "375 to 650 °C": "etching; a dose converts or removes nearly all of the main solid within reach, so the amounts may depend on that assumed depth"}, "°C": [100, 150, 250, 300, 350, 400], "Ti in a cycle": [0, 0, 0.18, 0.41, 0.17, -1.7, -9.4], "Si in a cycle": [0, 0, 0.14, 0.81, 0.34, -1.0, -5.6], "Ti from the precursor alone": [0, 0, -0.03, "etches all within reach", "etches all within reach", "etches all within reach", "etches all within reach"], "at_175_°C_where_the_cycles_give_no_growth": {"left_on_each_nm2": {"H*": 4.2, "TiCl3*": 2.7, "SiH4*": 2.3, "SiH3*": 0.43}, "most_limiting_step": "2 H* → H2*, in the dose and purge of SiH4. Its barrier on the bare face is 2.29 eV. Made ten times faster both ways, it raises the growth a few cycles later from -0.015 to 0.15, the most of 7 tried that pile up no residue."}}, "rev-vdW-DF2, if every adsorbate crowds every other": {"50 to 225 °C": "no growth of Ti5Si3", "250 to 525 °C": "self-limited growth, off the film's composition", "550 to 650 °C": "etching; a dose converts or removes nearly all of the main solid within reach, so the amounts may depend on that assumed depth"}, "rev-vdW-DF2, if a metal atom can join or leave the film with one halogen, as at a kink": {"50 to 100 °C": "no growth of Ti5Si3", "125 °C": "no growth of Ti5Si3, with solid TiH2 favoured", "150 to 200 °C": "no growth of Ti5Si3", "225 to 500 °C": "self-limited growth, off the film's composition", "525 °C": "etching", "550 to 650 °C": "etching; a dose converts or removes nearly all of the main solid within reach, so the amounts may depend on that assumed depth"}}, "one_simulated_cycle": {"about": "Cycle 4 of rev-vdW-DF2's simulation at 325 °C, on each nm². Only the largest amounts are given.", "doses": [{"dose": "TiCl4", "gases_given_off_less_taken_up": {"TiCl4(g)": -3.1, "SiCl2(g)": 2.2, "TiCl3(g)": 0.14, "SiH2Cl2(g)": 0.051, "SiHCl3(g)": 0.011}, "left_after_its_purge": {"Si*": 13, "TiCl3*": 2.8, "H*": 2.1, "SiCl2*": 0.72, "Cl*": 0.18}, "change_in_solids": {"TiSi2(s)": 0.12}}, {"dose": "SiH4", "gases_given_off_less_taken_up": {"H2(g)": 20, "SiH4(g)": -15, "SiH3Cl(g)": 6.4, "SiH2Cl2(g)": 0.29, "SiCl2(g)": 0.066, "TiCl4(g)": 0.018}, "left_after_its_purge": {"Si*": 17, "Cl*": 2.8, "H*": 2.3}, "change_in_solids": {"TiSi2(s)": 2.8}}]}, "simulated_window_up_to_400_°C": {"rev-vdW-DF2": "none", "r²SCAN+rVV10": "none", "optB88-vdW": "none", "RPBE": "200 °C", "agreement": "The functionals disagree on whether there is one.", "rev-vdW-DF2, if every adsorbate crowds every other": "none", "rev-vdW-DF2, if a metal atom can join or leave the film with one halogen, as at a kink": "none", "self-limited growth, without the window's other conditions": {"rev-vdW-DF2": "225 to 400 °C", "r²SCAN+rVV10": "275 to 400 °C", "optB88-vdW": "225 to 400 °C", "RPBE": "200 to 300 °C"}}}